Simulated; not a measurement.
{"formula": "Cs2CeS2Cl2", "space_group": "I4/mmm", "property": "relaxed structure and formation energy", "method": {"name": "r²SCAN+rVV10", "program": "dft", "known_error": "On compounds with a large volume per atom in our tests, it missed measured formation enthalpies by 0.06 eV per atom and volumes by 1.7% on average. Its competing phases and elements may have used any of our builds. Put on one zero, their energies agreed within 0.13 meV per atom in nine of ten, but about one magnetic run in fifty ended in another state."}, "notes": ["A learned potential took the relaxation's first steps, and DFT finished it. No distortion of lower symmetry was looked for, except any that an order of spins or orbitals brings, so the crystal may be unstable against one.", "The hull is built from a list of measured and predicted phases of these elements, in the same method. Most of those were relaxed by a learned potential and then loosely by DFT, which in a few left the potential's cell as it was.", "The formation energy is relative to bcc Cs, fcc Ce, orthorhombic S₈ and Cl₂ molecules.", "Our list of phases has no other structure of this formula, so none was compared."], "caution": "Some of these results are doubtful; see the notes after them.", "values": {"formation_energy_eV_per_atom": -2.145, "energy_above_hull_meV_per_atom": 79, "cohesive_energy_eV_per_atom": 4.24, "band_gap_eV": 0.64, "gap_is_direct": true, "least_direct_gap_eV": 0.64, "density_g_per_cm3": 3.67, "volume_Å3_per_atom": 34.95, "magnetic_order": "none", "dimensions_of_bonding": 3, "is_polar": false, "nearest_neighbours_Å": {"Ce–S": 2.65, "Ce–Cl": 2.76, "Cs–Cl": 3.47}, "neighbours": {"Cs": "5 Cl (1 at 3.47 and 4 at 3.76 Å) and 4 S at 3.62 Å", "Ce": "4 S at 2.65 Å and 2 Cl at 2.76 Å [CeS₄Cl₂ octahedron]", "S": "2 Ce at 2.65 Å (180° apart) and 4 Cs at 3.62 Å", "Cl": "1 Ce at 2.76 Å and 5 Cs (1 at 3.47 and 4 at 3.76 Å)"}, "lowest_mixture_of_other_formulas": [{"formula": "CsCl", "space_group": "Pm-3m", "share_of_atoms": 0.571, "formation_energy_eV_per_atom": -2.341, "structure_is_from": "the Materials Project"}, {"formula": "CeS2", "space_group": "P2_1/c", "share_of_atoms": 0.429, "formation_energy_eV_per_atom": -2.07, "structure_is_from": "the Materials Project"}], "energy_above_that_mixture_meV_per_atom": 79}, "structure": {"cell": {"a": 5.304, "c": 17.392}, "sites": [["Cs", "4e", 0, 0, 0.3585], ["Ce", "2a", 0, 0, 0], ["S", "4c", 0, 0.5, 0], ["Cl", "4e", 0, 0, 0.1589]], "relaxed_in": "r²SCAN+rVV10", "before_relaxation": {"source": "a calculated one from the Alexandria database", "space_group": "I4/mmm", "cell": {"a": 5.364, "c": 17.713}, "sites": [["Cs", "4e", 0, 0, 0.3593], ["Ce", "2a", 0, 0, 0], ["S", "4c", 0, 0.5, 0], ["Cl", "4e", 0, 0, 0.1568]]}}, "notes_on_the_results": {"notes": ["With a gap as narrow as this crystal's, r²SCAN+rVV10 can put the wrong valley lowest, as it does in Ge.", "Through its 4 S and 2 Cl, Ce shares corners with 4 Ce (Ce–S–Ce 180°). That count leaves out Cs.", "No moments survive from a start with parallel spins.", "The band gap is direct, at the zone-boundary point k = (0.5, 0.5, 0). Here k is in the reciprocal axes of the conventional cell.", "At its size, the gap in r²SCAN+rVV10 is typically 20 to 40% too narrow, by our tests, and can be under half the real one."]}, "run_times": {"relaxation_and_ground_state": ["The learned potential PET-MAD, first guess at the structure, which DFT may not use (7 atoms): 12 s on 4 vCPUs (AMD EPYC).", "r²SCAN+rVV10 single point, 3 runs (7 atoms): from 11 s (36 k-points, spin-polarised) to 13 s (256 k-points) on 4 vCPUs (Intel Xeon), summing to 35 s.", "r²SCAN+rVV10 relaxation (7 atoms, 72 k-points, 7 steps): 21 s on 4 vCPUs (Intel Xeon).", "r²SCAN+rVV10 single point with band energies, 2 runs (7 atoms, 100 k-points): 10 s (bands at 8 k-points) and 25 s (bands at 61 k-points) on 4 vCPUs (Intel Xeon).", "Together these used 6.9 vCPU-minutes."]}}